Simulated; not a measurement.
{"formula": "Cu6Zn3As4S12", "space_group": "R3", "property": "surface energy and band edges", "of": {"face": "(0 2 -2 1)", "terminations": ["Zn, with S at 0.08 Å beneath it as cut", "CuS, with Cu at 0.21 Å beneath it as cut"]}, "method": {"name": "r²SCAN on a slab", "program": "dft"}, "notes": ["The cut breaks 7.2 Cu–S (2.26 to 2.29 Å) and 3.1 Zn–S (2.32 to 2.37 Å) bonds per nm², for the two new faces together.", "The slab's two sides differ, so its energy and stress are their means, and any pair of numbers is in the order of the terminations.", "The slab is bare and stoichiometric. A learned potential (PET-OMat) chose its cut.", "The remaining notes are on the crystal's structure and ground state.", "r²SCAN puts Cu's and Ag's filled d levels too high, so such a compound's gap is typically 0.6 to 1.1 eV too narrow, and can close."], "caution": "Some of these results are doubtful; see the notes after them.", "structure": {"cell": {"a": 13.43, "c": 9.141}, "sites": [["Cu", "9b", 0.037, 0.592, 0], ["Cu", "9b", 0.0526, 0.1674, 0.6776], ["Zn", "9b", 0.1067, 0.3584, 0.9963], ["As", "3a", 0, 0, 0.3121], ["As", "9b", 0.1629, 0.1168, 0.9969], ["S", "9b", 0.0311, 0.5977, 0.7501], ["S", "9b", 0.0453, 0.1694, 0.4274], ["S", "9b", 0.1052, 0.3551, 0.7393], ["S", "9b", 0.1921, 0.1317, 0.7541]], "relaxed_in": "r²SCAN", "starting_structure": "a calculated one from the Materials Cloud three-dimensional crystals database, as copied in the data set Massive Atomic Diversity", "slab": {"atoms": 125, "thickness_A": 24.5, "surface_cell": {"a": 9.86, "b": 9.86, "gamma": 94.2}}}, "values": {"mean_surface_energy_J_per_m2": null, "ionisation_energy_eV": null, "electron_affinity_eV": null}, "ground_state": {"method": "r²SCAN", "program": "dft", "energy_above_hull_meV_per_atom": 32, "magnetic_order": "none"}, "notes_on_the_results": {"notes": ["As cut, the slab has an electric field inside, from a polar cut or from charge that passes between its sides, and it wasn't relaxed. Another termination of this face needn't have one. Such a field tilts a slab's levels, and makes its energy depend on its thickness. So its figures are unreliable, and none is given as a value."], "on_the_method": {"known_error": "None applies, since it gives no value."}}, "run_times": {"this_property": ["The learned potential PET-OMat, first guess at the structure, which DFT may not use (25 atoms): 10 s on 4 vCPUs (Intel Xeon).", "The learned potential PET-OMat, screening and relaxations of candidate slabs, 5 runs: from 66 s (at most 128 atoms, 1 face) to 7.5 min (at most 128 atoms, 13 faces) on 16 vCPUs (AMD EPYC), summing to 16 min.", "r²SCAN single point, 33 runs: from 18 s (50 atoms, 4 k-points, cell with vacuum) to 9.8 min (125 atoms, 35 k-points, cell with vacuum) on 16 vCPUs (AMD EPYC), summing to 1.8 h.", "r²SCAN single point, 4 runs (25 atoms): from 52 s (36 k-points) to 64 s (45 k-points) on 4 vCPUs (AMD EPYC), summing to 3.8 min.", "r²SCAN relaxation in a fixed cell, 13 runs (cell with vacuum): from 31 s (50 atoms, 4 k-points, 6 steps) to 11 min (125 atoms, 15 k-points, 6 steps) on 16 vCPUs (AMD EPYC), summing to 39 min.", "r²SCAN single point with band energies, 4 runs (cell with vacuum): from 2.2 min (75 atoms, 9 k-points, bands at 17 k-points) to 15 min (125 atoms, 35 k-points, bands at 17 k-points) on 16 vCPUs (AMD EPYC), summing to 25 min.", "r²SCAN single point with band energies, 2 runs (25 atoms, bands at 1 k-point): 23 s (3×3×3 k-mesh) and 29 s (28 k-points) on 4 vCPUs (AMD EPYC).", "HSE06 single point with band energies (25 atoms, 28 k-points, bands at 2 k-points): 2.0 min on 16 vCPUs (AMD EPYC).", "HSE06 single point, 5 runs (cell with vacuum): from 1.9 min (50 atoms, 4 k-points) to 8.7 min (75 atoms, 6 k-points) on 16 vCPUs (AMD EPYC), summing to 22 min.", "Together these used 57 vCPU-hours.", "These runs were for 8 cuts of its faces together."]}}